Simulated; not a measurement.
{"material": "amorphous Sr₀.₆Ta₀.₄O₁.₆ on monolayer MoS₂", "family": "amorphous insulators on monolayer channels", "design": {"channel": "MoS2", "host": "Sr", "guest": "Ta", "share": 0.4, "nitrogen": 0}, "what": "one periodic stack of amorphous Sr₀.₆Ta₀.₄O₁.₆ and monolayer MoS₂, with two interfaces", "formula": "Mo12Sr24Ta16H8O68S24", "method": "A stack is periodic, with one perfect trigonal prismatic sheet of 12 formula units between the two faces of a film of the insulator. The film was melted and quenched alone by the learned potential PET-MAD, with every mass set to 25 u, and four hydrogens on each face, which extra anions balance (two H₂O in an oxide). Restraints kept it within 21 Å, the anions apart, and each hydrogen on an anion near its face. That potential, with D3's dispersion, laid the sheet on the film and set the stack's height. Then r²SCAN+rVV10 relaxed its atoms for up to about eight steps at Γ, and r²SCAN at one other k-point lined up the sheet and the film's middle by the potentials at their atoms. The insulator's edges are medians over 6 cells of the glass alone, which PET-MAD quenched and r²SCAN relaxed. They are from PBE0 with 1/ε∞ of exact exchange, in one snapshot of PET-MAD's zero-point and 300 K vibrations. The sheet is cut from the 2H crystal, as r²SCAN+rVV10 relaxes that. Its edges are the free sheet's in HSE06, each moved as spin–orbit coupling moves r²SCAN's. The code is our DFT code, but for the crystal, the spin–orbit shifts and the glass's ε∞, which are VASP's.", "check_against_measurements": {"summary": "This method failed its check, against 20 barriers for holes by photoemission on MoS₂ and WS₂ of one or more layers. A change of insulator was 1.31 eV off (root mean square), where 0.5 was allowed and predicting no change gives 1.28. The values were 1.0 eV off, and the worst, one each of TiO₂ and ZnO, 2.5 eV. Three changes of channel on silica were 0.95 eV off, against 0.57. Six conduction edges by internal photoemission were from 0.4 eV too low to 1.4 eV too high. These figures are from before hydrogen was tethered to the anions in the melt. The channel's gap, which the barrier for electrons subtracts, is unchecked, as are the density, the permittivity and the bonds.", "properties": {}}, "caveats": ["The barriers rest on the dipoles of the film's faces, which the potential and the assumed amount of hydrogen set, and the standard errors leave that out. The potential feels no long-range field, and nothing keeps a film unpolarised. So a stack's barriers are for the film's middle, between faces whose own can differ by 2 eV. An insulator that is grown on a sheet may meet it quite differently, and its screening of the sheet's gap isn't included.", "A stack has a gap if r²SCAN gives it over 0.3 eV at its one k-point. The others are averaged in, and the mean is unsound if they are the majority.", "By our own rule, a cell is partly crystallised if its cations' strongest Bragg peak is over half a perfect crystal's. Glassy ones have 0.15 to 0.4 of it, and some lie between.", "The hybrid's gaps of these glasses can miss those of real films by about 2 eV either way. Silica's is 9.9 eV against a measured 8.9 (Afanas'ev and Stesmans, 2000).", "The quick quench leaves defects in some films, such as molecules of water, or silicon with under four anions."], "this_stack": {"electron_barrier_ev": 3.188, "hole_barrier_ev": 0.886, "r2scan_gap_at_one_k_point_ev": 1.097}, "mean_of_all_stacks": {"electron_barrier_ev": 3.399, "hole_barrier_ev": 0.674, "percent_with_a_gap": 100.0}, "partly_crystallised": false, "strongest_bragg_peak_of_the_cations": 0.251, "closest_pair_across_without_hydrogen": {"atoms": "S–O", "angstrom": 2.86}, "hydrogens_on_no_anion": 0, "oxygens_with_two_or_more_hydrogens": 2, "quench_ps": 15.3, "structure_from_learned_potential": {"lattice_angstrom": [[11.0, 0.0, 0.0], [-5.5, 9.526, 0.0], [0.0, 0.0, 26.8]], "sites_fractional": [["Mo", 0.1573, 0.6469, 0.0562], ["S", 0.8226, 0.3149, 0.9967], ["S", 0.8213, 0.3132, 0.1129], ["Mo", 0.3222, 0.9812, 0.0546], ["S", 0.9924, 0.6481, 0.9995], ["S", 0.9881, 0.6471, 0.1139], ["Mo", 0.1564, 0.1481, 0.0542], ["S", 0.8236, 0.8153, 0.9971], ["S", 0.8209, 0.8147, 0.1125], ["Mo", 0.3218, 0.4798, 0.0547], ["S", 0.9894, 0.1482, 0.9964], ["S", 0.9903, 0.1477, 0.1124], ["Mo", 0.4877, 0.813, 0.0541], ["S", 0.156, 0.4817, 0.9973], ["S", 0.1564, 0.4794, 0.1134], ["Mo", 0.4872, 0.3125, 0.0539], ["S", 0.155, 0.9801, 0.9968], ["S", 0.157, 0.9834, 0.1128], ["Mo", 0.6549, 0.6464, 0.054], ["S", 0.3217, 0.3147, 0.9962], ["S", 0.3223, 0.3139, 0.1124], ["Mo", 0.8225, 0.982, 0.0546], ["S", 0.4881, 0.6461, 0.9964], ["S", 0.4894, 0.6472, 0.1122], ["Mo", 0.6543, 0.1471, 0.0544], ["S", 0.3204, 0.8131, 0.9972], ["S", 0.3237, 0.8162, 0.1128], ["Mo", 0.8214, 0.4797, 0.055], ["S", 0.4879, 0.1463, 0.9962], ["S", 0.4886, 0.1479, 0.1124], ["Mo", 0.9903, 0.8155, 0.0556], ["S", 0.6554, 0.4798, 0.9963], ["S", 0.653, 0.4785, 0.1111], ["Mo", 0.9895, 0.3142, 0.0549], ["S", 0.6551, 0.9805, 0.9963], ["S", 0.6532, 0.9794, 0.1117], ["O", 0.3124, 0.8558, 0.465], ["Sr", 0.0207, 0.0013, 0.5759], ["Sr", 0.025, 0.6049, 0.6333], ["Ta", 0.6056, 0.5549, 0.465], ["O", 0.089, 0.4932, 0.7645], ["Ta", 0.0255, 0.465, 0.5237], ["O", 0.5122, 0.8036, 0.6042], ["O", 0.3279, 0.0056, 0.7836], ["Ta", 0.9225, 0.7278, 0.7478], ["O", 0.8333, 0.3959, 0.6761], ["O", 0.8294, 0.2365, 0.377], ["O", 0.8128, 0.8487, 0.3739], ["O", 0.3091, 0.229, 0.7359], ["Sr", 0.6334, 0.921, 0.3807], ["Ta", 0.9044, 0.3803, 0.7408], ["O", 0.8564, 0.2447, 0.5253], ["Sr", 0.928, 0.0808, 0.7664], ["O", 0.0066, 0.7633, 0.8111], ["O", 0.6215, 0.1742, 0.2629], ["O", 0.1307, 0.2356, 0.3293], ["O", 0.6489, 0.541, 0.5459], ["O", 0.8047, 0.6353, 0.4645], ["Sr", 0.5674, 0.003, 0.7832], ["O", 0.3255, 0.3345, 0.5329], ["O", 0.1529, 0.945, 0.3926], ["Sr", 0.2383, 0.42, 0.7073], ["Ta", 0.5962, 0.7117, 0.7693], ["O", 0.0936, 0.1095, 0.4962], ["Sr", 0.7108, 0.4816, 0.8431], ["O", 0.2187, 0.1409, 0.6274], ["O", 0.6464, 0.1733, 0.4525], ["O", 0.3057, 0.0658, 0.2748], ["O", 0.3953, 0.4389, 0.6317], ["Ta", 0.2418, 0.8624, 0.5265], ["O", 0.6806, 0.8806, 0.7323], ["Ta", 0.8309, 0.2074, 0.4524], ["Sr", 0.674, 0.801, 0.2254], ["Ta", 0.74, 0.6955, 0.3314], ["O", 0.567, 0.6598, 0.3054], ["O", 0.0344, 0.2513, 0.4246], ["Sr", 0.7333, 0.4052, 0.3969], ["Ta", 0.7805, 0.1455, 0.2628], ["Ta", 0.3084, 0.1608, 0.7998], ["O", 0.1795, 0.4503, 0.4917], ["O", 0.8919, 0.5196, 0.55], ["O", 0.8218, 0.8284, 0.5266], ["O", 0.1387, 0.7665, 0.2874], ["O", 0.3127, 0.3078, 0.4232], ["Sr", 0.3496, 0.5651, 0.5607], ["O", 0.725, 0.6991, 0.8122], ["Sr", 0.726, 0.8035, 0.6512], ["Ta", 0.4651, 0.111, 0.3083], ["O", 0.8993, 0.7378, 0.6089], ["Sr", 0.3873, 0.4223, 0.3434], ["O", 0.944, 0.3088, 0.2862], ["O", 0.52, 0.6553, 0.4886], ["O", 0.4669, 0.746, 0.8024], ["O", 0.2619, 0.6309, 0.6615], ["Sr", 0.6692, 0.9138, 0.5313], ["Sr", 0.9202, 0.8742, 0.8683], ["O", 0.9773, 0.2659, 0.7065], ["Sr", 0.3796, 0.1114, 0.4353], ["O", 0.5525, 0.3652, 0.4662], ["O", 0.161, 0.501, 0.3594], ["O", 0.8234, 0.007, 0.6034], ["Sr", 0.912, 0.6138, 0.249], ["O", 0.8104, 0.5685, 0.3309], ["O", 0.7795, 0.9871, 0.8412], ["O", 0.9318, 0.4262, 0.4571], ["Sr", 0.2218, 0.99, 0.6939], ["O", 0.4408, 0.9646, 0.3497], ["O", 0.434, 0.8055, 0.2282], ["Ta", 0.1919, 0.2889, 0.4724], ["Sr", 0.1971, 0.7586, 0.3781], ["O", 0.531, 0.2793, 0.6137], ["Sr", 0.6012, 0.4162, 0.7014], ["Sr", 0.0776, 0.9898, 0.3164], ["O", 0.6035, 0.5673, 0.3941], ["O", 0.7821, 0.2269, 0.7797], ["O", 0.3793, 0.8387, 0.8696], ["O", 0.4713, 0.2929, 0.831], ["O", 0.3515, 0.0595, 0.5321], ["O", 0.7008, 0.5924, 0.2142], ["O", 0.4975, 0.2569, 0.3504], ["Sr", 0.2099, 0.734, 0.7917], ["Ta", 0.3709, 0.2855, 0.5967], ["Ta", 0.0315, 0.3169, 0.3533], ["O", 0.1327, 0.1058, 0.8276], ["Sr", 0.8657, 0.2248, 0.6265], ["Sr", 0.9569, 0.905, 0.4455], ["O", 0.1774, 0.6574, 0.5395], ["O", 0.831, 0.6464, 0.9065], ["O", 0.8593, 0.7999, 0.2775], ["Ta", 0.8411, 0.6736, 0.5436], ["O", 0.7841, 0.0179, 0.4533], ["O", 0.4339, 0.9285, 0.6996], ["O", 0.8274, 0.5041, 0.7645], ["O", 0.0577, 0.8222, 0.5186], ["O", 0.7319, 0.9915, 0.3004], ["O", 0.0713, 0.7303, 0.7123], ["O", 0.9813, 0.9148, 0.7268], ["O", 0.8034, 0.0818, 0.2043], ["O", 0.2643, 0.8618, 0.6071], ["Ta", 0.3791, 0.8135, 0.6447], ["O", 0.4774, 0.5468, 0.7363], ["O", 0.7438, 0.6598, 0.7131], ["Sr", 0.6497, 0.3024, 0.5335], ["O", 0.0644, 0.4122, 0.586], ["H", 0.3556, 0.7663, 0.2513], ["H", 0.6298, 0.5095, 0.198], ["H", 0.396, 0.8192, 0.1975], ["H", 0.208, 0.8555, 0.2734], ["H", 0.8929, 0.6336, 0.9283], ["H", 0.428, 0.791, 0.8546], ["H", 0.7909, 0.0621, 0.8628], ["H", 0.3831, 0.8359, 0.9054]]}, "structure_after_r2scan": {"lattice_angstrom": [[11.0, 0.0, 0.0], [-5.5, 9.526, 0.0], [0.0, 0.0, 26.8]], "sites_fractional": [["Mo", 0.131, 0.6145, 0.0549], ["S", 0.7972, 0.2819, 0.9953], ["S", 0.7968, 0.2814, 0.1119], ["Mo", 0.2974, 0.9484, 0.0533], ["S", 0.9659, 0.615, 0.9968], ["S", 0.963, 0.6145, 0.113], ["Mo", 0.1305, 0.1151, 0.0527], ["S", 0.7987, 0.7828, 0.9953], ["S", 0.7967, 0.7827, 0.1116], ["Mo", 0.2974, 0.4479, 0.0535], ["S", 0.9637, 0.1157, 0.9947], ["S", 0.9654, 0.1152, 0.1114], ["Mo", 0.4643, 0.7814, 0.0532], ["S", 0.1306, 0.4491, 0.9957], ["S", 0.1309, 0.4467, 0.1124], ["Mo", 0.4634, 0.2811, 0.0527], ["S", 0.1297, 0.9469, 0.9949], ["S", 0.1314, 0.9497, 0.1117], ["Mo", 0.6311, 0.6151, 0.053], ["S", 0.2971, 0.2822, 0.9945], ["S", 0.2971, 0.2807, 0.1113], ["Mo", 0.7977, 0.9493, 0.0533], ["S", 0.4639, 0.6145, 0.995], ["S", 0.4649, 0.6151, 0.1117], ["Mo", 0.6302, 0.115, 0.0535], ["S", 0.2962, 0.7802, 0.9956], ["S", 0.299, 0.7832, 0.112], ["Mo", 0.7971, 0.4482, 0.0537], ["S", 0.4638, 0.1142, 0.9947], ["S", 0.4636, 0.1154, 0.1116], ["Mo", 0.964, 0.7817, 0.0541], ["S", 0.6315, 0.4484, 0.9947], ["S", 0.6286, 0.4468, 0.1108], ["Mo", 0.9639, 0.2816, 0.0537], ["S", 0.6305, 0.9486, 0.9949], ["S", 0.6298, 0.9476, 0.1115], ["O", 0.3496, 0.9008, 0.4746], ["Sr", 0.0331, 0.0257, 0.57], ["Sr", 0.0368, 0.6177, 0.6346], ["Ta", 0.6187, 0.5716, 0.4674], ["O", 0.0851, 0.4927, 0.7644], ["Ta", 0.0434, 0.4871, 0.5235], ["O", 0.5328, 0.8112, 0.6115], ["O", 0.3217, 0.0079, 0.7879], ["Ta", 0.9181, 0.7222, 0.7522], ["O", 0.8415, 0.4081, 0.6743], ["O", 0.8366, 0.2505, 0.3758], ["O", 0.8298, 0.8762, 0.3718], ["O", 0.2599, 0.2132, 0.7467], ["Sr", 0.6551, 0.9568, 0.3791], ["Ta", 0.9034, 0.3808, 0.7398], ["O", 0.8733, 0.2668, 0.5247], ["Sr", 0.9451, 0.0955, 0.7713], ["O", 0.0046, 0.7475, 0.8153], ["O", 0.6248, 0.189, 0.2634], ["O", 0.144, 0.2639, 0.3278], ["O", 0.6646, 0.5561, 0.5466], ["O", 0.8185, 0.6464, 0.4653], ["Sr", 0.5756, 0.998, 0.7871], ["O", 0.3196, 0.3333, 0.5333], ["O", 0.166, 0.9616, 0.391], ["Sr", 0.2408, 0.4118, 0.7044], ["Ta", 0.601, 0.7047, 0.7658], ["O", 0.0934, 0.1231, 0.4891], ["Sr", 0.6969, 0.4663, 0.8408], ["O", 0.2209, 0.1331, 0.6305], ["O", 0.6626, 0.1974, 0.4522], ["O", 0.3074, 0.0781, 0.2767], ["O", 0.4024, 0.4189, 0.6298], ["Ta", 0.2539, 0.8853, 0.5322], ["O", 0.6816, 0.8829, 0.7341], ["Ta", 0.8461, 0.2264, 0.4531], ["Sr", 0.6837, 0.8152, 0.2278], ["Ta", 0.7546, 0.714, 0.3334], ["O", 0.5837, 0.6709, 0.3035], ["O", 0.0458, 0.2778, 0.4226], ["Sr", 0.7464, 0.4235, 0.3982], ["Ta", 0.7855, 0.1639, 0.2599], ["Ta", 0.2911, 0.1531, 0.8082], ["O", 0.1955, 0.4706, 0.4921], ["O", 0.9076, 0.5387, 0.5515], ["O", 0.8306, 0.841, 0.5247], ["O", 0.1709, 0.776, 0.2828], ["O", 0.3244, 0.3274, 0.4222], ["Sr", 0.3596, 0.5629, 0.5671], ["O", 0.7297, 0.692, 0.8097], ["Sr", 0.7633, 0.842, 0.6554], ["Ta", 0.4697, 0.1277, 0.3091], ["O", 0.9198, 0.7622, 0.6089], ["Sr", 0.4019, 0.4406, 0.3433], ["O", 0.9489, 0.3267, 0.2834], ["O", 0.5257, 0.6629, 0.4917], ["O", 0.4708, 0.7327, 0.8017], ["O", 0.2687, 0.632, 0.6594], ["Sr", 0.6705, 0.9182, 0.5317], ["Sr", 0.9109, 0.8602, 0.8687], ["O", 0.9731, 0.2657, 0.7056], ["Sr", 0.3886, 0.1314, 0.4362], ["O", 0.5611, 0.3815, 0.4666], ["O", 0.1607, 0.5253, 0.3571], ["O", 0.8356, 0.0266, 0.5992], ["Sr", 0.9312, 0.6336, 0.252], ["O", 0.8305, 0.5919, 0.3334], ["O", 0.7795, 0.9863, 0.8423], ["O", 0.945, 0.447, 0.4577], ["Sr", 0.2163, 0.9913, 0.7001], ["O", 0.4527, 0.9863, 0.3515], ["O", 0.4337, 0.8146, 0.2325], ["Ta", 0.2028, 0.3069, 0.4714], ["Sr", 0.2125, 0.7774, 0.3752], ["O", 0.5389, 0.2694, 0.6099], ["Sr", 0.6151, 0.4336, 0.6882], ["Sr", 0.0821, 0.0174, 0.3184], ["O", 0.6214, 0.5926, 0.3955], ["O", 0.7828, 0.2303, 0.7805], ["O", 0.3978, 0.8413, 0.8666], ["O", 0.4533, 0.291, 0.838], ["O", 0.3297, 0.0855, 0.5405], ["O", 0.7246, 0.6125, 0.2085], ["O", 0.5058, 0.2763, 0.3503], ["Sr", 0.2173, 0.7355, 0.789], ["Ta", 0.3702, 0.2609, 0.5926], ["Ta", 0.0385, 0.3393, 0.3516], ["O", 0.1203, 0.0872, 0.8413], ["Sr", 0.8748, 0.2413, 0.6234], ["Sr", 0.9659, 0.9114, 0.4444], ["O", 0.1895, 0.6791, 0.5399], ["O", 0.8224, 0.6251, 0.9094], ["O", 0.8735, 0.815, 0.2781], ["Ta", 0.8574, 0.6924, 0.5444], ["O", 0.7937, 0.0358, 0.4543], ["O", 0.4227, 0.913, 0.7081], ["O", 0.8201, 0.5016, 0.7625], ["O", 0.0689, 0.836, 0.5179], ["O", 0.7465, 0.01, 0.2964], ["O", 0.0683, 0.7324, 0.7146], ["O", 0.9778, 0.9138, 0.7357], ["O", 0.7995, 0.1008, 0.1997], ["O", 0.2937, 0.8794, 0.6081], ["Ta", 0.3929, 0.8175, 0.649], ["O", 0.479, 0.5394, 0.7331], ["O", 0.7471, 0.6693, 0.7125], ["Sr", 0.674, 0.3291, 0.5326], ["O", 0.08, 0.4299, 0.5856], ["H", 0.3506, 0.7838, 0.2538], ["H", 0.6514, 0.5245, 0.1957], ["H", 0.4054, 0.8392, 0.2018], ["H", 0.22, 0.8741, 0.2731], ["H", 0.91, 0.6252, 0.9109], ["H", 0.4369, 0.784, 0.8509], ["H", 0.7982, 0.059, 0.8663], ["H", 0.4047, 0.8396, 0.9023]]}, "definitions": "The barrier for holes is the channel's valence edge less the insulator's, and that for electrons is the insulator's conduction edge less the channel's. By our own rule, the glass's valence edge passes over one filled level for every 20 anions, which in oxides usually puts it 0.2 to 0.7 eV under the highest, and with nitrogen can put it further. Its conduction edge passes over up to as many empty levels that are spread over fewer than ten atoms.", "run_times": ["r²SCAN and HSE06 on the channel in our DFT code, 2 runs (3 to 12 atoms): 8 to 30 s each on 16 vCPUs (AMD EPYC, Intel Xeon).", "melt, quench and vibrations of the glass with PET-MAD, 6 runs (104 atoms): 2,223 to 2,954 s each on 4 vCPUs (AMD EPYC).", "r²SCAN relaxation of the glass in our DFT code, 6 runs (104 atoms): 167 to 684 s each on 16 vCPUs (AMD EPYC).", "levels of the glass in our DFT code, once with HSE06 and twice with dielectric-dependent PBE0, 6 runs (104 atoms): 292 to 450 s each on 16 vCPUs (AMD EPYC).", "melt and quench of the film with PET-MAD, 16 runs (116 atoms): 788 to 2,060 s each on 4 vCPUs (AMD EPYC, Intel Xeon).", "relaxation of the sheet on the film with PET-MAD and D3, 16 runs (152 atoms): 304 to 1,054 s each on 4 vCPUs (AMD EPYC, Intel Xeon).", "r²SCAN+rVV10 relaxation of the stack in our DFT code, 16 runs (152 atoms): 74 to 151 s each on 16 vCPUs (AMD EPYC, Intel Xeon)."]}